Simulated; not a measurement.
{"formula": "Ba2V(BO3)2", "space_group": "C2/m", "property": "band gap", "method": {"name": "HSE06, without phonons or spin–orbit coupling", "program": "dft", "known_error": "In our tests on seven magnetic oxides of Ti or V, HSE06's gap was 0.9 to 2.2 eV wider than the measured one."}, "notes": ["Whether the gap is direct is judged in the zone of the magnetic cell, which is twice as large as the crystal's primitive cell and folds its bands.", "Excitations within a partly filled d shell can absorb light far below this gap.", "The remaining notes are on the crystal's structure and ground state.", "r²SCAN+U can choose the wrong magnetic order, or give one to a crystal that really has none."], "caution": "The crystal's structure or ground state is in some doubt; see the notes after the results.", "values": {"band_gap_eV": 3.72, "gap_type": "indirect", "least_direct_gap_eV": 3.83, "sizes_of_the_largest_moments_within_atomic_spheres_μB": {"V": 2.29}}, "structure": {"cell": {"a": 9.407, "b": 5.352, "c": 6.343, "beta": 118.47}, "sites": [["Ba", "4i", 0.2168, 0, 0.6785], ["V", "2a", 0, 0, 0], ["B", "4i", 0.4232, 0, 0.2323], ["O", "4i", 0.2654, 0, 0.1912], ["O", "8j", 0.0033, 0.2767, 0.2511]], "relaxed_in": "r²SCAN+U (U = 1 eV on V)", "starting_structure": "a calculated one from the Open Quantum Materials Database"}, "ground_state": {"method": "r²SCAN+U", "program": "dft", "energy_above_hull_meV_per_atom": 0, "band_gap_eV": 2.87, "magnetic_order": "antiferromagnetic"}, "notes_on_the_results": {"notes": ["The remaining notes are on the crystal's structure and ground state.", "The lowest calculated mixture of competing phases rests on the fitted energy of V, with which that metal's compounds are usually off by 0.1 eV for each of its atoms, and seldom by over 0.3. Alloys and other metal-rich compounds of V are left out in r²SCAN+U, and one of them might lower the mixture."]}, "run_times": {"this_property": ["HSE06 single point with band energies (22 atoms, 32 k-points, bands at 8 k-points, spin-polarised): 81 s on 16 vCPUs (AMD EPYC)."]}}